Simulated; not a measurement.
{"material": "amorphous Ge₄₄Nb₃₂Si₂₄ oxide", "nominal_atomic_percent": {"Ge": 13.92, "Nb": 10.13, "O": 68.35, "Si": 7.59}, "how_its_cells_were_made": "The learned potential PET-MAD-S 1.6 cooled 6 melts of about 99 atoms (starting temperature 3400 to 4200 K) at 75 to 93 K/ps, with its pressure corrected to DFT's, to 45% of their starting temperature, and then to 300 K in a few ps. VASP, in r²SCAN+rVV10 without spin, then relaxed each glass's atoms and volume at 0 K. Springs kept the hot anions from pairing. So fast a quench leaves more disorder than a real glass has, and the composition may really crystallise or unmix.", "cell": "Number 2 of 6. One cell's values scatter about the glass's.", "atoms_in_the_cell": {"Ge": 14, "Nb": 10, "O": 67, "Si": 7}, "structure": {"method": "A learned potential's quench, last relaxed in r²SCAN+rVV10 by our DFT code.", "cubic_cell_side_angstrom": 11.631, "positions_angstrom": {"Ge": [[3.45, 0.68, 3.61], [2.19, 9.56, 4.48], [5.85, 6.99, 2.66], [0.03, 9.0, 6.68], [11.57, 1.78, 5.89], [6.27, 10.11, 6.09], [6.0, 9.21, 10.83], [7.69, 10.71, 8.68], [0.66, 10.32, 9.38], [0.37, 3.7, 9.11], [0.33, 4.81, 6.21], [10.91, 3.84, 0.33], [10.62, 11.07, 0.13], [8.23, 2.16, 3.04]], "Nb": [[8.89, 3.77, 5.45], [8.3, 9.56, 2.2], [3.97, 10.4, 8.62], [0.08, 1.25, 2.56], [5.09, 5.72, 11.53], [2.74, 8.01, 1.45], [6.02, 0.19, 1.46], [4.91, 6.71, 8.08], [9.13, 1.92, 9.88], [10.89, 6.89, 1.94]], "O": [[0.97, 7.14, 1.34], [3.37, 6.3, 7.09], [7.44, 2.01, 10.85], [2.01, 9.23, 2.8], [10.41, 5.23, 1.28], [7.76, 10.09, 7.02], [11.47, 9.84, 10.83], [5.23, 1.16, 0.03], [8.74, 3.79, 3.5], [5.77, 7.57, 11.28], [6.03, 5.67, 1.56], [2.25, 9.69, 8.91], [5.75, 2.0, 6.69], [9.0, 11.57, 9.37], [9.72, 1.35, 2.67], [5.18, 5.6, 9.5], [10.7, 7.08, 3.82], [2.93, 8.15, 5.25], [5.35, 3.81, 11.47], [0.65, 9.82, 5.27], [10.18, 8.27, 6.18], [3.45, 6.21, 0.45], [9.75, 8.13, 1.36], [6.07, 11.49, 5.11], [7.92, 2.14, 8.31], [7.19, 8.06, 2.33], [6.23, 0.11, 8.47], [9.11, 10.51, 0.75], [1.39, 5.93, 5.39], [6.38, 8.76, 5.02], [0.45, 5.01, 7.96], [7.27, 9.3, 9.64], [4.75, 9.99, 6.96], [4.59, 1.82, 4.32], [10.29, 5.03, 5.77], [5.91, 6.33, 4.28], [0.47, 4.31, 10.74], [3.09, 11.04, 4.76], [6.91, 1.83, 1.97], [0.98, 0.38, 9.59], [0.04, 11.33, 1.55], [7.37, 11.05, 2.77], [2.07, 1.34, 2.8], [7.39, 2.02, 4.65], [4.77, 10.36, 10.29], [0.04, 0.87, 4.41], [0.89, 0.88, 7.04], [4.38, 7.86, 2.45], [11.22, 9.96, 8.05], [10.37, 1.03, 11.14], [4.47, 11.51, 2.39], [1.17, 7.79, 7.22], [9.46, 3.42, 11.14], [7.53, 4.35, 6.32], [8.32, 6.99, 5.0], [3.24, 0.5, 8.28], [10.6, 2.69, 8.83], [5.43, 2.46, 9.26], [0.87, 3.25, 5.65], [0.09, 2.84, 1.52], [9.23, 9.24, 3.83], [6.37, 6.9, 6.89], [9.89, 2.2, 6.09], [1.81, 2.74, 8.78], [6.51, 10.12, 0.63], [2.95, 9.06, 0.11], [4.57, 8.29, 8.82]], "Si": [[5.87, 2.42, 10.83], [6.76, 7.21, 5.35], [6.37, 1.74, 8.16], [9.61, 7.91, 4.72], [5.94, 1.46, 5.19], [2.22, 7.06, 6.22], [1.75, 1.18, 8.39]]}}, "density": {"method": "The volume that VASP's r²SCAN+rVV10 gave after the learned potential's quench.", "known_error": "It was 4% from the measured density (root mean square) in 45 oxide glasses and dense films.", "g_per_cm3": 3.39}, "thermal_conductivity": {"method": "Calculated by the harmonic theory of Allen and Feldman, in r²SCAN+rVV10 without spin, by our plane-wave PAW DFT code. That relaxed the cell's atoms again at its volume, to 0.003 eV/Å, and found its force constants by perturbation theory, at 500 eV and Γ. They were interpolated to 4×4×4 wavevectors, with the long-ranged forces of the Born charges. A mode's diffusivity sums its couplings to the others by the heat flux, and we gave that sum's delta function a Gaussian's standard deviation of 1.2 meV, which is four spacings of the lower half of the modes. The modes have Bose–Einstein statistics, and the structure is frozen at every temperature. Anharmonicity, the long free paths of sound waves, any electrons' heat and a film's interfaces are left out.", "known_error": "It usually reads low, and it failed its check on films. For about 55 bulk oxide glasses at room temperature, it gave a median 0.8 of the measured value, and 0.65 to 1.1 for eight in ten. About a quarter of those were measured as diffusivities, which we multiplied by our own heat capacities. For 19 oxide and nitride films the median was 0.8 too, but that range was 0.5 to 1.6, and it predicted the changes between one laboratory's films no better than assuming none. In–Zn and In–Ga–Zn oxides read 0.45 to 0.75, and no oxide of Hf or Zr could be checked. Other temperatures are nearly unchecked, and the cold values can be much lower still, as Si₃N₄'s was at 100 K.", "at_300_k_w_per_m_k": 0.566, "along_x_y_and_z_at_300_k_w_per_m_k": [0.606, 0.474, 0.618], "by_temperature_w_per_m_k": {"100 K": 0.344, "150 K": 0.437, "200 K": 0.495, "250 K": 0.536, "300 K": 0.566, "400 K": 0.608, "500 K": 0.634, "600 K": 0.651}}, "dielectric_response": {"method": "Perturbation theory in r²SCAN+rVV10 by our DFT code, on a shifted 2×2×2 mesh, with the ions' part from the harmonic modes at Γ. One soft mode can dominate that part in a cell.", "known_error": "These weren't themselves checked against measurements. In 356 oxide cells both constants were a median 2% above those of a method in VASP, whose static constant erred by about 25% against measured oxides. That one was 1.6 to 1.8 times too high for five of nine films with much La or Zr, and only 0.4 to 0.6 of the four highest measured constants, those of Nb₂O₅, SrTa₂O₆, LaLuO₃ and a bismuth borate.", "electronic_dielectric_constant": 2.88, "static_dielectric_constant": 7.11, "mean_born_charges_e": {"Ge": 3.51, "Nb": 4.97, "O": -1.85, "Si": 3.55}}, "run_times": ["r²SCAN+rVV10 relaxation, perturbation theory with a field and Allen–Feldman sums in our DFT code (98 atoms): 651 s on 16 vCPUs (AMD EPYC)."]}